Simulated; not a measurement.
{"formula": "Hf2Zr3Sb3", "space_group": "P6_3/mcm", "property": "orbital make-up of the electronic states", "method": {"name": "r²SCAN, with Löwdin's projections of the states", "program": "our DFT code", "known_error": "In our tests on 61 crystals, our DFT code and VASP agreed within 0.05 eV on a centre and 1 point on a share nine times in ten, but another choice of orbitals often changes a share by 10 to 60% of itself, and typically moves a centre by 0.1 eV, or by 0.3 for an early metal's d and 0.7 for a metal's p."}, "notes": ["Our DFT code projects the states on free atoms' orbitals, made orthogonal by Löwdin's method, and our own script averages over energy, so counts and shares are approximate.", "A shell's centre is the mean energy of the middle 80% of its filled states, over all its element's atoms, and its marks are the means around their 10% and 90% points. Its count includes its share of the bonds, so a formally empty shell has one too.", "Energies are from the Fermi level, and states are counted down to −17 eV. A shell may have gaps between its marks, so its centre is a mean and needn't be a level. Weight in a distant band can pull a mark far out, and the centre too.", "Densities of states are of both spins, and are converged to about 5%, except beside narrow peaks and in dips. Those at the Fermi level are averaged over about 0.1 eV, so beside a steep edge they take in its tail.", "The rest of the states lies in shells that aren't named, such as most elements' outer s, or in no orbital, as between the atoms. Most metals' empty p shells aren't projected on, so their neighbours' counts and shares take in part of that weight.", "These states are calculated without spin–orbit coupling, which would split Hf 5d and Sb 5p."], "caution": "The crystal's structure or ground state is in some doubt; see the notes after the results.", "values": {"filled_shells": {"Hf 5d": {"electrons_per_atom": 3.4, "centre_eV": -2.41, "lower_mark_eV": -6.9, "upper_mark_eV": -0.5}, "Zr 4d": {"electrons_per_atom": 3.2, "centre_eV": -2.04, "lower_mark_eV": -5.8, "upper_mark_eV": -0.3}, "Sb 5s": {"electrons_per_atom": 1.4, "centre_eV": -10.7, "lower_mark_eV": -11.7, "upper_mark_eV": -8.2}, "Sb 5p": {"electrons_per_atom": 3.5, "centre_eV": -4.11, "lower_mark_eV": -5.9, "upper_mark_eV": -2.4}}, "states_at_the_fermi_level_per_eV_per_atom": 0.68, "mean_states_per_eV_per_atom_in_ranges_from_the_fermi_level": {"−1.5 to 0 eV": 0.68, "−0.3 to 0 eV": 0.7, "0 to 0.3 eV": 0.77, "0 to 1.5 eV": 0.67}, "shares_at_the_fermi_level_percent": {"Zr 4d": 61, "Hf 5d": 25, "Sb 5p": 5, "Sb 5s": 1, "the rest": 8}, "states_at_the_fermi_level_per_eV_per_atom_of_its_element": {"Hf 5d": 0.69, "Zr 4d": 1.11, "Sb 5s": 0.01, "Sb 5p": 0.091}}, "structure": {"cell": {"a": 8.465, "c": 5.731}, "sites": [["Hf", "4d", "1/3", "2/3", 0], ["Zr", "6g", 0.2555, 0, 0.25], ["Sb", "6g", 0.6125, 0, 0.25]], "relaxed_in": "r²SCAN", "starting_structure": "a calculated one from the Alexandria database"}, "ground_state": {"method": "r²SCAN", "program": "our DFT code", "energy_above_hull_meV_per_atom": 41, "magnetic_order": "ferromagnetic", "kind_of_order_is_decided_in_this_method": false}, "notes_on_the_results": {"notes": ["Within 1.5 eV of the Fermi level the density of states, per eV and atom and averaged over about 0.1 eV, is highest (1.04) at the lower end of that range. Within 1.5 eV of the Fermi level it is lowest (0.45) at −0.45 eV.", "The remaining notes are on the crystal's structure and ground state.", "The magnetic order is undecided, since the lowest states are too close to rank with confidence. DFT often gives a metal weak moments that the real one lacks, so this one's may not be real."]}, "run_times": {"this_property": ["Our DFT code, r²SCAN single point with density of states (16 atoms, 150 k-points, 972-point k-mesh for the density of states, spin-polarised): 78 s on 16 vCPUs (AMD EPYC)."]}}